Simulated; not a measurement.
{"formula": "BaPrSn2S6", "space_group": "Pmc2_1", "property": "orbital make-up of the electronic states", "method": {"name": "r²SCAN, with Löwdin's projections of the states", "program": "our DFT code", "known_error": "In our tests on 61 crystals, our DFT code and VASP agreed within 0.05 eV on a centre and 1 point on a share nine times in ten, but another choice of orbitals often changes a share by 10 to 60% of itself, and typically moves a centre by 0.1 eV, or by 0.3 for an early metal's d and 0.7 for a metal's p."}, "notes": ["Our DFT code projects the states on free atoms' orbitals, made orthogonal by Löwdin's method, and our own script averages over energy, so counts and shares are approximate.", "A shell's centre is the mean energy of the middle 80% of its filled states, over all its element's atoms, and its marks are the means around their 10% and 90% points. Its count includes its share of the bonds, so a formally empty shell has one too.", "Energies are from the valence-band top, and states are counted down to −17 eV. A shell may have gaps between its marks, so its centre is a mean and needn't be a level. Weight in a distant band can pull a mark far out, and the centre too.", "The shares of the highest filled and the lowest empty state are means over any states that are degenerate with them. Those within 0.3 eV can differ, since a flatter band nearby can outweigh that state.", "The rest of the states lies in shells that aren't named, such as most elements' outer s, or in no orbital, as between the atoms. Most metals' empty p shells aren't projected on, so their neighbours' counts and shares take in part of that weight.", "The empty d shell of Ba is projected on for the shares, and not for the counts.", "The d shells of Ba and Pr are wide enough to take in part of the neighbours' states, so their weight in the filled states can be too high.", "These states are calculated without spin–orbit coupling, which would split Ba 5p and Sn 5p.", "The remaining notes are on the crystal's structure and ground state.", "Pr is calculated as trivalent, with its 4f electrons held in the core, so their moment and levels are left out. Its PAW file is pslibrary's, regenerated with an added f projector that was set by agreement with VASP.", "The ground state's values with spin–orbit coupling are our DFT code's without it, plus the changes that VASP finds in r²SCAN, since our DFT code can't add it with our PAW files that hold 4f electrons in the core."], "structure": {"cell": {"a": 4.037, "b": 20.239, "c": 12.05}, "sites": [["Ba", "2a", 0, 0.0796, 0], ["Ba", "2a", 0, 0.3639, 0.4368], ["Pr", "2a", 0, 0.1214, 0.365], ["Pr", "2a", 0, 0.4199, 0.0584], ["Sn", "2a", 0, 0.2514, 0.7757], ["Sn", "2b", 0.5, 0.0899, 0.6755], ["Sn", "2b", 0.5, 0.25, 0.1855], ["Sn", "2b", 0.5, 0.4231, 0.7349], ["S", "2a", 0, 0.015, 0.7403], ["S", "2a", 0, 0.1649, 0.6038], ["S", "2a", 0, 0.2584, 0.0655], ["S", "2a", 0, 0.4911, 0.7813], ["S", "2b", 0.5, 0.0423, 0.4796], ["S", "2b", 0.5, 0.1233, 0.1863], ["S", "2b", 0.5, 0.1592, 0.8472], ["S", "2b", 0.5, 0.2321, 0.3867], ["S", "2b", 0.5, 0.3176, 0.6357], ["S", "2b", 0.5, 0.3629, 0.915], ["S", "2b", 0.5, 0.3727, 0.2216], ["S", "2b", 0.5, 0.475, 0.5392]], "relaxed_in": "r²SCAN", "starting_structure": "a measured one from the Crystallography Open Database"}, "values": {"filled_shells": {"Ba 5p": {"electrons_per_atom": 6.0, "centre_eV": -12.48, "lower_mark_eV": -13.4, "upper_mark_eV": -11.6}, "Pr 5d": {"electrons_per_atom": 1.8, "centre_eV": null, "lower_mark_eV": null, "upper_mark_eV": -1.3}, "Sn 5s": {"electrons_per_atom": 1.4, "centre_eV": -7.18, "lower_mark_eV": -13.3, "upper_mark_eV": -2.1}, "Sn 5p": {"electrons_per_atom": 1.9, "centre_eV": null, "lower_mark_eV": null, "upper_mark_eV": -2.1}, "S 3p": {"electrons_per_atom": 4.8, "centre_eV": -2.37, "lower_mark_eV": -4.8, "upper_mark_eV": -0.9}}, "shares_within_0.3_eV_of_the_valence_band_top_percent": {"S 3p": 64, "Sn 5s": 23, "Sn 5p": 4, "Ba 5d": 4, "Pr 5d": 2, "the rest": 3}, "shares_within_0.3_eV_of_the_conduction_band_bottom_percent": {"S 3p": 40, "Sn 5s": 33, "Pr 5d": 9, "Sn 5p": 4, "Ba 5d": 2, "the rest": 11}, "shares_of_the_highest_filled_state_percent": {"S 3p": 65, "Sn 5s": 23, "Sn 5p": 4, "Ba 5d": 3, "Pr 5d": 2, "the rest": 4}, "shares_of_the_lowest_empty_state_percent": {"S 3p": 37, "Sn 5s": 35, "Pr 5d": 9, "Sn 5p": 4, "Ba 5d": 3, "the rest": 12}}, "ground_state": {"method": "r²SCAN", "program": "our DFT code", "energy_above_hull_meV_per_atom": 0, "magnetic_order_without_4f_moments": "none"}, "notes_on_the_results": {"notes": ["Part of Pr 5d lies far down, among the s bands, which pull its lower mark down to −11.7 eV, and can pull its centre too, which comes out at −3.43 eV, so neither is given as a value.", "Part of Sn 5p lies far down, among the s bands, which pull its lower mark down to −12.9 eV, and can pull its centre too, which comes out at −5.69 eV, so neither is given as a value.", "The highest energy at which Ba 5p holds most of the states is −12.64 eV, with no empty range between that and the next filled states.", "The remaining notes are on the crystal's structure and ground state.", "At its size, the gap in r²SCAN is typically 20 to 40% too narrow, by our tests, and can be under half the real one."]}, "run_times": {"this_property": ["Our DFT code, r²SCAN single point with density of states, 2 runs (40 atoms, 63 k-points, 210-point k-mesh for the density of states): 5.2 to 5.7 min each on 16 vCPUs (AMD EPYC).", "Of these, the runs added for the analysis of the shells (methods run: r²SCAN) used 90 vCPU-minutes.", "Of these, the runs added for the analysis of the band edges (methods run: r²SCAN) used 82 vCPU-minutes.", "A calculation may also rest on runs that weren't added for it."]}}